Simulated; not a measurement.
{"material": "amorphous Ca₀.₉Mg₀.₁O₁ on 4H-SiC", "family": "amorphous insulators on GaN and silicon carbide", "design": {"channel": "4H-SiC", "host": "Ca", "guest": "Mg", "share": 0.1, "nitrogen": 0}, "what": "one periodic stack of amorphous Ca₀.₉Mg₀.₁O₁ and 4H-SiC(0001), with two interfaces", "formula": "Ca48Mg5C120H24O65Si120", "method": "Quenched from the melt with the learned potential PET-MAD, and partly relaxed in r²SCAN with the channel's inner planes held. The barriers use this stack's line-up, HSE06 edges for the channel, and dielectric-dependent PBE0 edges for the vibrating glass. The channel is two mirrored halves, whose backs are capped with hydrogen and face each other across a gap.", "check_against_measurements": {"summary": "Barriers for holes were compared with 18 photoemission values from three groups, mostly of simple oxides on GaN. A change of insulator within one group's values was 0.63 eV off, against 1.03 eV for predicting no change, but among the metal oxides alone it was hardly better than predicting no change. Barriers for electrons failed the same check (1.6 eV off, no better than no change), and oxynitrides, the interface's own dipole and the other properties are unchecked.", "properties": {"barrier for holes": {"bar": "missed, with an error in a change of 0.63 eV, where 0.5 was allowed and predicting no change gives 1.03", "least_change_taken_as_resolved": "0.65 eV"}}, "failed": {"barrier for electrons": "an error in a change of 1.63 eV, against a bar of 0.50 and 1.60 for predicting no change"}}, "known_limit": "Against 12 measured cases on GaN and SiC, ten of this method's conduction edges were within about 0.8 eV, as often high as low. MgO's was about 3 eV too low, and that of an oxide of Al and Ti 1.5 eV too high. So a change in the barrier for electrons between insulators was no better than predicting none.", "caveats": ["By our own rule, a cell is partly crystallised if its cations' strongest Bragg peak is over half a perfect crystal's. Glassy ones have 0.15 to 0.4 of it, and some lie between.", "The hybrid's gaps of these glasses can miss those of real films by about 2 eV either way. Silica's is 9.9 eV against a measured 8.9 (Afanas'ev and Stesmans, 2000), and MgO's barriers on GaN are 2.3 eV for holes and 0.1 for electrons, against a measured 1.2 and 2.8 (Supardan and colleagues, 2019)."], "quench_ps": 13.8, "partly_crystallised": false, "strongest_bragg_peak_of_the_cations": 0.413, "barriers_ev": {"electrons": null, "holes": null}, "r2scan_gap_at_one_k_point_ev": 0.044, "largest_force_left_ev_angstrom": 0.169, "structure_from_learned_potential": {"lattice_angstrom": [[9.228, 5.328, 0.0], [-9.228, 5.328, 0.0], [0.0, 0.0, 57.327]], "sites_fractional": [["Si", 0.999, 0.5012, 0.4749], ["Si", 0.1681, 0.8417, 0.4784], ["Si", 0.0014, 0.0052, 0.4785], ["Si", 0.1712, 0.3377, 0.4792], ["Si", 0.3311, 0.6682, 0.4787], ["Si", 0.3354, 0.1711, 0.479], ["Si", 0.5025, 0.5047, 0.4787], ["Si", 0.6675, 0.8347, 0.4785], ["Si", 0.5019, 0.0017, 0.479], ["Si", 0.6685, 0.3363, 0.4785], ["Si", 0.8391, 0.6722, 0.4781], ["Si", 0.8345, 0.1689, 0.4792], ["C", 0.166, 0.6712, 0.4671], ["C", 0.336, 0.0036, 0.4672], ["C", 0.1683, 0.1704, 0.4672], ["C", 0.3348, 0.5037, 0.4671], ["C", 0.4995, 0.8339, 0.4674], ["C", 0.5021, 0.3369, 0.4672], ["C", 0.6703, 0.6698, 0.4671], ["C", 0.8336, 0.0034, 0.4671], ["C", 0.6689, 0.169, 0.4675], ["C", 0.8336, 0.5026, 0.4664], ["C", 0.0025, 0.839, 0.4667], ["C", 0.0014, 0.3342, 0.4674], ["Si", 0.1666, 0.6677, 0.434], ["Si", 0.3338, 0.0008, 0.4345], ["Si", 0.1672, 0.1674, 0.4346], ["Si", 0.3339, 0.5005, 0.4345], ["Si", 0.4999, 0.8333, 0.4346], ["Si", 0.5001, 0.3337, 0.4346], ["Si", 0.6671, 0.6672, 0.4344], ["Si", 0.8331, 0.0005, 0.4345], ["Si", 0.6667, 0.1666, 0.4346], ["Si", 0.833, 0.5003, 0.4338], ["Si", 0.0005, 0.8347, 0.4342], ["Si", 0.0, 0.3329, 0.4342], ["C", 0.1667, 0.5, 0.4232], ["C", 0.3333, 0.8333, 0.4232], ["C", 0.1667, 1.0, 0.4232], ["C", 0.3333, 0.3333, 0.4232], ["C", 0.5, 0.6667, 0.4232], ["C", 0.5, 0.1667, 0.4232], ["C", 0.6667, 0.5, 0.4232], ["C", 0.8333, 0.8333, 0.4232], ["C", 0.6667, 1.0, 0.4232], ["C", 0.8333, 0.3333, 0.4232], ["C", 0.0, 0.6667, 0.4232], ["C", 0.0, 0.1667, 0.4232], ["Si", 0.1667, 0.5, 0.3902], ["Si", 0.3333, 0.8333, 0.3902], ["Si", 0.1667, 1.0, 0.3902], ["Si", 0.3333, 0.3333, 0.3902], ["Si", 0.5, 0.6667, 0.3902], ["Si", 0.5, 0.1667, 0.3902], ["Si", 0.6667, 0.5, 0.3902], ["Si", 0.8333, 0.8333, 0.3902], ["Si", 0.6667, 1.0, 0.3902], ["Si", 0.8333, 0.3333, 0.3902], ["Si", 0.0, 0.6667, 0.3902], ["Si", 0.0, 0.1667, 0.3902], ["C", 0.1667, 0.6667, 0.3792], ["C", 0.3333, 0.0, 0.3792], ["C", 0.1667, 0.1667, 0.3792], ["C", 0.3333, 0.5, 0.3792], ["C", 0.5, 0.8333, 0.3792], ["C", 0.5, 0.3333, 0.3792], ["C", 0.6667, 0.6667, 0.3792], ["C", 0.8333, 0.0, 0.3792], ["C", 0.6667, 0.1667, 0.3792], ["C", 0.8333, 0.5, 0.3792], ["C", 0.0, 0.8333, 0.3792], ["C", 0.0, 0.3333, 0.3792], ["Si", 0.1667, 0.6667, 0.3463], ["Si", 0.3333, 0.0, 0.3463], ["Si", 0.1667, 0.1667, 0.3463], ["Si", 0.3333, 0.5, 0.3463], ["Si", 0.5, 0.8333, 0.3463], ["Si", 0.5, 0.3333, 0.3463], ["Si", 0.6667, 0.6667, 0.3463], ["Si", 0.8333, 0.0, 0.3463], ["Si", 0.6667, 0.1667, 0.3463], ["Si", 0.8333, 0.5, 0.3463], ["Si", 0.0, 0.8333, 0.3463], ["Si", 0.0, 0.3333, 0.3463], ["C", 1.0, 0.5, 0.3354], ["C", 0.1667, 0.8333, 0.3354], ["C", 0.0, 0.0, 0.3354], ["C", 0.1667, 0.3333, 0.3354], ["C", 0.3333, 0.6667, 0.3354], ["C", 0.3333, 0.1667, 0.3354], ["C", 0.5, 0.5, 0.3354], ["C", 0.6667, 0.8333, 0.3354], ["C", 0.5, 1.0, 0.3354], ["C", 0.6667, 0.3333, 0.3354], ["C", 0.8333, 0.6667, 0.3354], ["C", 0.8333, 0.1667, 0.3354], ["Si", 1.0, 0.5, 0.3023], ["Si", 0.1667, 0.8333, 0.3023], ["Si", 0.0, 0.0, 0.3023], ["Si", 0.1667, 0.3333, 0.3023], ["Si", 0.3333, 0.6667, 0.3023], ["Si", 0.3333, 0.1667, 0.3023], ["Si", 0.5, 0.5, 0.3023], ["Si", 0.6667, 0.8333, 0.3023], ["Si", 0.5, 1.0, 0.3023], ["Si", 0.6667, 0.3333, 0.3023], ["Si", 0.8333, 0.6667, 0.3023], ["Si", 0.8333, 0.1667, 0.3023], ["C", 0.1667, 0.6667, 0.2913], ["C", 0.3333, 0.0, 0.2913], ["C", 0.1667, 0.1667, 0.2913], ["C", 0.3333, 0.5, 0.2913], ["C", 0.5, 0.8333, 0.2913], ["C", 0.5, 0.3333, 0.2913], ["C", 0.6667, 0.6667, 0.2913], ["C", 0.8333, 0.0, 0.2913], ["C", 0.6667, 0.1667, 0.2913], ["C", 0.8333, 0.5, 0.2913], ["C", 0.0, 0.8333, 0.2913], ["C", 0.0, 0.3333, 0.2913], ["H", 0.1667, 0.6667, 0.2727], ["H", 0.3333, 0.0, 0.2727], ["H", 0.1667, 0.1667, 0.2727], ["H", 0.3333, 0.5, 0.2727], ["H", 0.5, 0.8333, 0.2727], ["H", 0.5, 0.3333, 0.2727], ["H", 0.6667, 0.6667, 0.2727], ["H", 0.8333, 0.0, 0.2727], ["H", 0.6667, 0.1667, 0.2727], ["H", 0.8333, 0.5, 0.2727], ["H", 0.0, 0.8333, 0.2727], ["H", 0.0, 0.3333, 0.2727], ["Si", 0.9952, 0.4949, 0.9979], ["Si", 0.1688, 0.8345, 0.9986], ["Si", 0.0029, 0.0014, 0.9989], ["Si", 0.1675, 0.3371, 0.9985], ["Si", 0.3354, 0.6659, 0.9984], ["Si", 0.3318, 0.1716, 0.9985], ["Si", 0.4994, 0.4975, 0.0004], ["Si", 0.6695, 0.8329, 0.0077], ["Si", 0.5069, 0.0057, 0.9987], ["Si", 0.6669, 0.3339, 0.9987], ["Si", 0.8372, 0.6682, 0.9994], ["Si", 0.8333, 0.1639, 0.9986], ["C", 0.1677, 0.6659, 0.0096], ["C", 0.3364, 0.0024, 0.0097], ["C", 0.1658, 0.1687, 0.0107], ["C", 0.3347, 0.502, 0.011], ["C", 0.5015, 0.8348, 0.0106], ["C", 0.5002, 0.3324, 0.0111], ["C", 0.6685, 0.6652, 0.0117], ["C", 0.8364, 0.0, 0.0116], ["C", 0.6694, 0.1683, 0.0107], ["C", 0.833, 0.5006, 0.0107], ["C", 0.0029, 0.835, 0.0106], ["C", 0.9988, 0.3314, 0.0103], ["Si", 0.1662, 0.6658, 0.0429], ["Si", 0.334, 0.0011, 0.043], ["Si", 0.1668, 0.1672, 0.0433], ["Si", 0.3324, 0.4996, 0.0435], ["Si", 0.4988, 0.8336, 0.0443], ["Si", 0.4995, 0.3323, 0.0436], ["Si", 0.6672, 0.6653, 0.0448], ["Si", 0.8353, 0.0015, 0.0446], ["Si", 0.6672, 0.1678, 0.0434], ["Si", 0.8337, 0.4999, 0.0433], ["Si", 0.0014, 0.8337, 0.0434], ["Si", 0.9996, 0.3333, 0.0431], ["C", 0.1667, 0.5, 0.0548], ["C", 0.3333, 0.8333, 0.0548], ["C", 0.1667, 1.0, 0.0548], ["C", 0.3333, 0.3333, 0.0548], ["C", 0.5, 0.6667, 0.0548], ["C", 0.5, 0.1667, 0.0548], ["C", 0.6667, 0.5, 0.0548], ["C", 0.8333, 0.8333, 0.0548], ["C", 0.6667, 1.0, 0.0548], ["C", 0.8333, 0.3333, 0.0548], ["C", 0.0, 0.6667, 0.0548], ["C", 0.0, 0.1667, 0.0548], ["Si", 0.1667, 0.5, 0.0878], ["Si", 0.3333, 0.8333, 0.0878], ["Si", 0.1667, 1.0, 0.0878], ["Si", 0.3333, 0.3333, 0.0878], ["Si", 0.5, 0.6667, 0.0878], ["Si", 0.5, 0.1667, 0.0878], ["Si", 0.6667, 0.5, 0.0878], ["Si", 0.8333, 0.8333, 0.0878], ["Si", 0.6667, 1.0, 0.0878], ["Si", 0.8333, 0.3333, 0.0878], ["Si", 0.0, 0.6667, 0.0878], ["Si", 0.0, 0.1667, 0.0878], ["C", 0.1667, 0.6667, 0.0988], ["C", 0.3333, 0.0, 0.0988], ["C", 0.1667, 0.1667, 0.0988], ["C", 0.3333, 0.5, 0.0988], ["C", 0.5, 0.8333, 0.0988], ["C", 0.5, 0.3333, 0.0988], ["C", 0.6667, 0.6667, 0.0988], ["C", 0.8333, 0.0, 0.0988], ["C", 0.6667, 0.1667, 0.0988], ["C", 0.8333, 0.5, 0.0988], ["C", 0.0, 0.8333, 0.0988], ["C", 0.0, 0.3333, 0.0988], ["Si", 0.1667, 0.6667, 0.1318], ["Si", 0.3333, 0.0, 0.1318], ["Si", 0.1667, 0.1667, 0.1318], ["Si", 0.3333, 0.5, 0.1318], ["Si", 0.5, 0.8333, 0.1318], ["Si", 0.5, 0.3333, 0.1318], ["Si", 0.6667, 0.6667, 0.1318], ["Si", 0.8333, 0.0, 0.1318], ["Si", 0.6667, 0.1667, 0.1318], ["Si", 0.8333, 0.5, 0.1318], ["Si", 0.0, 0.8333, 0.1318], ["Si", 0.0, 0.3333, 0.1318], ["C", 1.0, 0.5, 0.1426], ["C", 0.1667, 0.8333, 0.1426], ["C", 0.0, 0.0, 0.1426], ["C", 0.1667, 0.3333, 0.1426], ["C", 0.3333, 0.6667, 0.1426], ["C", 0.3333, 0.1667, 0.1426], ["C", 0.5, 0.5, 0.1426], ["C", 0.6667, 0.8333, 0.1426], ["C", 0.5, 1.0, 0.1426], ["C", 0.6667, 0.3333, 0.1426], ["C", 0.8333, 0.6667, 0.1426], ["C", 0.8333, 0.1667, 0.1426], ["Si", 1.0, 0.5, 0.1757], ["Si", 0.1667, 0.8333, 0.1757], ["Si", 0.0, 0.0, 0.1757], ["Si", 0.1667, 0.3333, 0.1757], ["Si", 0.3333, 0.6667, 0.1757], ["Si", 0.3333, 0.1667, 0.1757], ["Si", 0.5, 0.5, 0.1757], ["Si", 0.6667, 0.8333, 0.1757], ["Si", 0.5, 1.0, 0.1757], ["Si", 0.6667, 0.3333, 0.1757], ["Si", 0.8333, 0.6667, 0.1757], ["Si", 0.8333, 0.1667, 0.1757], ["C", 0.1667, 0.6667, 0.1867], ["C", 0.3333, 0.0, 0.1867], ["C", 0.1667, 0.1667, 0.1867], ["C", 0.3333, 0.5, 0.1867], ["C", 0.5, 0.8333, 0.1867], ["C", 0.5, 0.3333, 0.1867], ["C", 0.6667, 0.6667, 0.1867], ["C", 0.8333, 0.0, 0.1867], ["C", 0.6667, 0.1667, 0.1867], ["C", 0.8333, 0.5, 0.1867], ["C", 0.0, 0.8333, 0.1867], ["C", 0.0, 0.3333, 0.1867], ["H", 0.1667, 0.6667, 0.2053], ["H", 0.3333, 0.0, 0.2053], ["H", 0.1667, 0.1667, 0.2053], ["H", 0.3333, 0.5, 0.2053], ["H", 0.5, 0.8333, 0.2053], ["H", 0.5, 0.3333, 0.2053], ["H", 0.6667, 0.6667, 0.2053], ["H", 0.8333, 0.0, 0.2053], ["H", 0.6667, 0.1667, 0.2053], ["H", 0.8333, 0.5, 0.2053], ["H", 0.0, 0.8333, 0.2053], ["H", 0.0, 0.3333, 0.2053], ["O", 0.6699, 0.8372, 0.5067], ["Ca", 0.6717, 0.6585, 0.7258], ["Mg", 0.2938, 0.5078, 0.5747], ["O", 0.1729, 0.3433, 0.5071], ["O", 0.9945, 0.6882, 0.9196], ["O", 0.6039, 0.5394, 0.6513], ["Ca", 0.6707, 0.1838, 0.5311], ["Ca", 0.7227, 0.2042, 0.9455], ["O", 0.8389, 0.2672, 0.5594], ["Ca", 0.0406, 0.331, 0.5372], ["O", 0.0554, 0.7012, 0.605], ["O", 0.8299, 0.6746, 0.9714], ["Ca", 0.2948, 0.602, 0.8962], ["O", 0.0581, 0.0448, 0.6036], ["O", 0.9846, 0.4867, 0.9701], ["O", 0.6062, 0.7433, 0.6949], ["O", 0.5984, 0.6704, 0.9311], ["Ca", 0.602, 0.8596, 0.9526], ["O", 0.9024, 0.1253, 0.658], ["Ca", 0.5205, 0.6204, 0.6191], ["Ca", 0.8418, 0.5958, 0.6288], ["Mg", 0.1867, 0.8411, 0.9047], ["Ca", 0.6701, 0.5104, 0.9482], ["Ca", 0.9075, 0.6108, 0.8855], ["O", 0.2752, 0.371, 0.9147], ["Ca", 0.188, 0.2753, 0.6173], ["Ca", 0.1507, 0.6537, 0.9488], ["O", 0.9365, 0.8195, 0.6459], ["Ca", 0.509, 0.9361, 0.624], ["O", 0.3282, 0.9879, 0.8805], ["O", 0.7209, 0.7421, 0.5984], ["Ca", 0.9447, 0.1579, 0.5815], ["O", 0.1777, 0.2907, 0.5633], ["O", 0.1791, 0.3534, 0.9706], ["O", 0.4981, 0.2431, 0.5554], ["Mg", 0.8267, 0.9954, 0.5229], ["O", 0.5072, 0.0051, 0.5071], ["O", 0.851, 0.6165, 0.5578], ["O", 0.3114, 0.6672, 0.5066], ["O", 0.1356, 0.6613, 0.8776], ["Ca", 0.6719, 0.9888, 0.6723], ["Ca", 0.612, 0.1583, 0.5834], ["Ca", 0.9706, 0.6551, 0.738], ["O", 0.6642, 0.3315, 0.9706], ["Ca", 0.3079, 0.8215, 0.8573], ["O", 0.1713, 0.9203, 0.5583], ["Ca", 0.6086, 0.6838, 0.8487], ["O", 0.52, 0.002, 0.9705], ["Ca", 0.1416, 0.5749, 0.6258], ["O", 0.3477, 0.6629, 0.6029], ["O", 0.5131, 0.5052, 0.9727], ["O", 0.7631, 0.6954, 0.8732], ["O", 0.9497, 0.4992, 0.6508], ["O", 0.718, 0.3812, 0.6056], ["Ca", 0.9478, 0.817, 0.5827], ["Ca", 0.6835, 0.5182, 0.5292], ["O", 0.7874, 0.6569, 0.7623], ["O", 0.3354, 0.1742, 0.5069], ["Ca", 0.8369, 0.9393, 0.628], ["Ca", 0.5532, 0.5686, 0.7761], ["O", 0.7228, 0.0342, 0.6025], ["Ca", 0.6072, 0.4823, 0.58], ["O", 0.1661, 0.8468, 0.5068], ["Ca", 0.5004, 0.2875, 0.6357], ["O", 0.3259, 0.7885, 0.9202], ["O", 0.9949, 0.0022, 0.9709], ["O", 0.6936, 0.9925, 0.9209], ["O", 0.6008, 0.117, 0.6496], ["Ca", 0.3465, 0.1891, 0.9019], ["Mg", 0.4881, 0.6226, 0.6682], ["Ca", 0.1413, 0.1813, 0.9459], ["O", 0.8524, 0.6334, 0.7059], ["Ca", 0.1142, 0.6445, 0.5245], ["O", 0.6838, 0.3477, 0.5064], ["O", 0.3758, 0.0248, 0.6047], ["O", 0.5314, 0.1857, 0.9211], ["Ca", 0.7831, 0.7137, 0.6744], ["O", 0.3537, 0.6793, 0.9701], ["O", 0.8449, 0.9468, 0.5551], ["Ca", 0.3302, 0.5995, 0.7145], ["O", 0.8551, 0.6715, 0.506], ["O", 0.3213, 0.1777, 0.9705], ["Mg", 0.6693, 0.876, 0.5773], ["O", 0.2549, 0.1848, 0.6472], ["O", 0.8231, 0.1342, 0.9712], ["Ca", 0.1588, 0.957, 0.6302], ["O", 0.1615, 0.567, 0.5568], ["Ca", 0.3451, 0.3442, 0.5322], ["Ca", 0.8557, 0.7235, 0.7983], ["Ca", 0.9901, 0.8376, 0.9468], ["O", 0.4774, 0.5564, 0.5562], ["O", 0.4128, 0.3803, 0.6045], ["Ca", 0.9907, 0.5482, 0.6879], ["O", 0.4618, 0.5754, 0.7431], ["Ca", 0.83, 0.2664, 0.6341], ["O", 0.6488, 0.6633, 0.8106], ["O", 0.1249, 0.6082, 0.7199], ["Ca", 0.371, 0.5119, 0.9468], ["O", 0.5776, 0.8029, 0.6467], ["O", 0.1804, 0.0096, 0.9238], ["Ca", 0.9843, 0.848, 0.5326], ["O", 0.4816, 0.76, 0.8717], ["O", 0.5056, 0.512, 0.5067], ["O", 0.9917, 0.0042, 0.5066], ["O", 0.2825, 0.4948, 0.6775], ["O", 0.8422, 0.1711, 0.508], ["O", 0.5186, 0.9161, 0.5601], ["Ca", 0.9348, 0.4847, 0.5795], ["Ca", 0.3612, 0.032, 0.9493], ["Ca", 0.2778, 0.8066, 0.5802], ["O", 0.0342, 0.3586, 0.6089], ["Ca", 0.348, 0.0192, 0.531], ["O", 0.1681, 0.8374, 0.97], ["Ca", 0.2848, 0.1419, 0.5796], ["Ca", 0.6864, 0.8029, 0.9008], ["Ca", 0.5142, 0.992, 0.9019], ["Ca", 0.4871, 0.7332, 0.5327], ["Ca", 0.1385, 0.2483, 0.6714]]}, "structure_after_r2scan": {"lattice_angstrom": [[9.228, 5.328, 0.0], [-9.228, 5.328, 0.0], [0.0, 0.0, 57.327]], "sites_fractional": [["Si", 0.9985, 0.4998, 0.4709], ["Si", 0.1651, 0.8357, 0.4779], ["Si", 0.9973, 0.0064, 0.479], ["Si", 0.1744, 0.3369, 0.479], ["Si", 0.3289, 0.6669, 0.4789], ["Si", 0.3318, 0.1621, 0.4789], ["Si", 0.5001, 0.5016, 0.4787], ["Si", 0.6634, 0.8309, 0.4787], ["Si", 0.5054, 0.002, 0.4787], ["Si", 0.6651, 0.3366, 0.4785], ["Si", 0.8388, 0.6731, 0.4783], ["Si", 0.8323, 0.1667, 0.4791], ["C", 0.1648, 0.6682, 0.4665], ["C", 0.3353, 0.9986, 0.4673], ["C", 0.1671, 0.1678, 0.4676], ["C", 0.3347, 0.5038, 0.4673], ["C", 0.4978, 0.832, 0.4676], ["C", 0.4976, 0.3329, 0.4676], ["C", 0.6686, 0.667, 0.4675], ["C", 0.8299, 0.0006, 0.4674], ["C", 0.6693, 0.1712, 0.4675], ["C", 0.8326, 0.5024, 0.4667], ["C", 0.0013, 0.84, 0.4672], ["C", 0.0021, 0.333, 0.4679], ["Si", 0.1672, 0.6677, 0.4333], ["Si", 0.3338, 0.0001, 0.4345], ["Si", 0.1672, 0.1667, 0.4347], ["Si", 0.3344, 0.5008, 0.4345], ["Si", 0.4997, 0.8327, 0.4346], ["Si", 0.4988, 0.3326, 0.4346], ["Si", 0.667, 0.6671, 0.4346], ["Si", 0.832, 0.9995, 0.4345], ["Si", 0.6666, 0.1668, 0.4346], ["Si", 0.8323, 0.5004, 0.4334], ["Si", 0.0002, 0.8356, 0.4344], ["Si", 0.0003, 0.3322, 0.4337], ["C", 0.1667, 0.5, 0.4232], ["C", 0.3333, 0.8333, 0.4232], ["C", 0.1667, 1.0, 0.4232], ["C", 0.3333, 0.3333, 0.4232], ["C", 0.5, 0.6667, 0.4232], ["C", 0.5, 0.1667, 0.4232], ["C", 0.6667, 0.5, 0.4232], ["C", 0.8333, 0.8333, 0.4232], ["C", 0.6667, 1.0, 0.4232], ["C", 0.8333, 0.3333, 0.4232], ["C", 0.0, 0.6667, 0.4232], ["C", 0.0, 0.1667, 0.4232], ["Si", 0.1667, 0.5, 0.3902], ["Si", 0.3333, 0.8333, 0.3902], ["Si", 0.1667, 1.0, 0.3902], ["Si", 0.3333, 0.3333, 0.3902], ["Si", 0.5, 0.6667, 0.3902], ["Si", 0.5, 0.1667, 0.3902], ["Si", 0.6667, 0.5, 0.3902], ["Si", 0.8333, 0.8333, 0.3902], ["Si", 0.6667, 1.0, 0.3902], ["Si", 0.8333, 0.3333, 0.3902], ["Si", 0.0, 0.6667, 0.3902], ["Si", 0.0, 0.1667, 0.3902], ["C", 0.1667, 0.6667, 0.3792], ["C", 0.3333, 0.0, 0.3792], ["C", 0.1667, 0.1667, 0.3792], ["C", 0.3333, 0.5, 0.3792], ["C", 0.5, 0.8333, 0.3792], ["C", 0.5, 0.3333, 0.3792], ["C", 0.6667, 0.6667, 0.3792], ["C", 0.8333, 0.0, 0.3792], ["C", 0.6667, 0.1667, 0.3792], ["C", 0.8333, 0.5, 0.3792], ["C", 0.0, 0.8333, 0.3792], ["C", 0.0, 0.3333, 0.3792], ["Si", 0.1667, 0.6667, 0.3463], ["Si", 0.3333, 0.0, 0.3463], ["Si", 0.1667, 0.1667, 0.3463], ["Si", 0.3333, 0.5, 0.3463], ["Si", 0.5, 0.8333, 0.3463], ["Si", 0.5, 0.3333, 0.3463], ["Si", 0.6667, 0.6667, 0.3463], ["Si", 0.8333, 0.0, 0.3463], ["Si", 0.6667, 0.1667, 0.3463], ["Si", 0.8333, 0.5, 0.3463], ["Si", 0.0, 0.8333, 0.3463], ["Si", 0.0, 0.3333, 0.3463], ["C", 1.0, 0.5, 0.3354], ["C", 0.1667, 0.8333, 0.3354], ["C", 0.0, 0.0, 0.3354], ["C", 0.1667, 0.3333, 0.3354], ["C", 0.3333, 0.6667, 0.3354], ["C", 0.3333, 0.1667, 0.3354], ["C", 0.5, 0.5, 0.3354], ["C", 0.6667, 0.8333, 0.3354], ["C", 0.5, 1.0, 0.3354], ["C", 0.6667, 0.3333, 0.3354], ["C", 0.8333, 0.6667, 0.3354], ["C", 0.8333, 0.1667, 0.3354], ["Si", 1.0, 0.5, 0.3023], ["Si", 0.1667, 0.8333, 0.3023], ["Si", 0.0, 0.0, 0.3023], ["Si", 0.1667, 0.3333, 0.3023], ["Si", 0.3333, 0.6667, 0.3023], ["Si", 0.3333, 0.1667, 0.3023], ["Si", 0.5, 0.5, 0.3023], ["Si", 0.6667, 0.8333, 0.3023], ["Si", 0.5, 1.0, 0.3023], ["Si", 0.6667, 0.3333, 0.3023], ["Si", 0.8333, 0.6667, 0.3023], ["Si", 0.8333, 0.1667, 0.3023], ["C", 0.1667, 0.6667, 0.2913], ["C", 0.3333, 0.0, 0.2913], ["C", 0.1667, 0.1667, 0.2913], ["C", 0.3333, 0.5, 0.2913], ["C", 0.5, 0.8333, 0.2913], ["C", 0.5, 0.3333, 0.2913], ["C", 0.6667, 0.6667, 0.2913], ["C", 0.8333, 0.0, 0.2913], ["C", 0.6667, 0.1667, 0.2913], ["C", 0.8333, 0.5, 0.2913], ["C", 0.0, 0.8333, 0.2913], ["C", 0.0, 0.3333, 0.2913], ["H", 0.1667, 0.6667, 0.2727], ["H", 0.3333, 0.0, 0.2727], ["H", 0.1667, 0.1667, 0.2727], ["H", 0.3333, 0.5, 0.2727], ["H", 0.5, 0.8333, 0.2727], ["H", 0.5, 0.3333, 0.2727], ["H", 0.6667, 0.6667, 0.2727], ["H", 0.8333, 0.0, 0.2727], ["H", 0.6667, 0.1667, 0.2727], ["H", 0.8333, 0.5, 0.2727], ["H", 0.0, 0.8333, 0.2727], ["H", 0.0, 0.3333, 0.2727], ["Si", 0.995, 0.4948, 0.9986], ["Si", 0.1678, 0.8331, 0.9989], ["Si", 0.001, 0.9985, 0.9996], ["Si", 0.1654, 0.3339, 0.9995], ["Si", 0.3313, 0.6613, 0.9985], ["Si", 0.3315, 0.1733, 0.9988], ["Si", 0.5031, 0.4995, 0.0001], ["Si", 0.6686, 0.8329, 0.0067], ["Si", 0.5049, 0.0035, 0.9986], ["Si", 0.6666, 0.3314, 0.9996], ["Si", 0.8353, 0.6658, 0.9995], ["Si", 0.8379, 0.1666, 0.9987], ["C", 0.1664, 0.6646, 0.0099], ["C", 0.3353, 0.0021, 0.0095], ["C", 0.1638, 0.1662, 0.0111], ["C", 0.3348, 0.4993, 0.0107], ["C", 0.4986, 0.8318, 0.01], ["C", 0.5003, 0.333, 0.0111], ["C", 0.6686, 0.6662, 0.0116], ["C", 0.835, 0.9997, 0.0114], ["C", 0.6693, 0.1654, 0.0105], ["C", 0.8315, 0.4986, 0.011], ["C", 0.0014, 0.8321, 0.0107], ["C", 0.9992, 0.3321, 0.0111], ["Si", 0.1662, 0.6657, 0.0431], ["Si", 0.334, 0.0013, 0.043], ["Si", 0.1666, 0.1668, 0.0436], ["Si", 0.333, 0.4994, 0.0435], ["Si", 0.4989, 0.8331, 0.0441], ["Si", 0.4997, 0.3329, 0.0436], ["Si", 0.6673, 0.666, 0.0446], ["Si", 0.8346, 0.001, 0.0445], ["Si", 0.6675, 0.1672, 0.0434], ["Si", 0.8337, 0.4999, 0.0435], ["Si", 0.001, 0.8331, 0.0435], ["Si", 0.9997, 0.3335, 0.0435], ["C", 0.1667, 0.5, 0.0548], ["C", 0.3333, 0.8333, 0.0548], ["C", 0.1667, 1.0, 0.0548], ["C", 0.3333, 0.3333, 0.0548], ["C", 0.5, 0.6667, 0.0548], ["C", 0.5, 0.1667, 0.0548], ["C", 0.6667, 0.5, 0.0548], ["C", 0.8333, 0.8333, 0.0548], ["C", 0.6667, 1.0, 0.0548], ["C", 0.8333, 0.3333, 0.0548], ["C", 0.0, 0.6667, 0.0548], ["C", 0.0, 0.1667, 0.0548], ["Si", 0.1667, 0.5, 0.0878], ["Si", 0.3333, 0.8333, 0.0878], ["Si", 0.1667, 1.0, 0.0878], ["Si", 0.3333, 0.3333, 0.0878], ["Si", 0.5, 0.6667, 0.0878], ["Si", 0.5, 0.1667, 0.0878], ["Si", 0.6667, 0.5, 0.0878], ["Si", 0.8333, 0.8333, 0.0878], ["Si", 0.6667, 1.0, 0.0878], ["Si", 0.8333, 0.3333, 0.0878], ["Si", 0.0, 0.6667, 0.0878], ["Si", 0.0, 0.1667, 0.0878], ["C", 0.1667, 0.6667, 0.0988], ["C", 0.3333, 0.0, 0.0988], ["C", 0.1667, 0.1667, 0.0988], ["C", 0.3333, 0.5, 0.0988], ["C", 0.5, 0.8333, 0.0988], ["C", 0.5, 0.3333, 0.0988], ["C", 0.6667, 0.6667, 0.0988], ["C", 0.8333, 0.0, 0.0988], ["C", 0.6667, 0.1667, 0.0988], ["C", 0.8333, 0.5, 0.0988], ["C", 0.0, 0.8333, 0.0988], ["C", 0.0, 0.3333, 0.0988], ["Si", 0.1667, 0.6667, 0.1318], ["Si", 0.3333, 0.0, 0.1318], ["Si", 0.1667, 0.1667, 0.1318], ["Si", 0.3333, 0.5, 0.1318], ["Si", 0.5, 0.8333, 0.1318], ["Si", 0.5, 0.3333, 0.1318], ["Si", 0.6667, 0.6667, 0.1318], ["Si", 0.8333, 0.0, 0.1318], ["Si", 0.6667, 0.1667, 0.1318], ["Si", 0.8333, 0.5, 0.1318], ["Si", 0.0, 0.8333, 0.1318], ["Si", 0.0, 0.3333, 0.1318], ["C", 1.0, 0.5, 0.1426], ["C", 0.1667, 0.8333, 0.1426], ["C", 0.0, 0.0, 0.1426], ["C", 0.1667, 0.3333, 0.1426], ["C", 0.3333, 0.6667, 0.1426], ["C", 0.3333, 0.1667, 0.1426], ["C", 0.5, 0.5, 0.1426], ["C", 0.6667, 0.8333, 0.1426], ["C", 0.5, 1.0, 0.1426], ["C", 0.6667, 0.3333, 0.1426], ["C", 0.8333, 0.6667, 0.1426], ["C", 0.8333, 0.1667, 0.1426], ["Si", 1.0, 0.5, 0.1757], ["Si", 0.1667, 0.8333, 0.1757], ["Si", 0.0, 0.0, 0.1757], ["Si", 0.1667, 0.3333, 0.1757], ["Si", 0.3333, 0.6667, 0.1757], ["Si", 0.3333, 0.1667, 0.1757], ["Si", 0.5, 0.5, 0.1757], ["Si", 0.6667, 0.8333, 0.1757], ["Si", 0.5, 1.0, 0.1757], ["Si", 0.6667, 0.3333, 0.1757], ["Si", 0.8333, 0.6667, 0.1757], ["Si", 0.8333, 0.1667, 0.1757], ["C", 0.1667, 0.6667, 0.1867], ["C", 0.3333, 0.0, 0.1867], ["C", 0.1667, 0.1667, 0.1867], ["C", 0.3333, 0.5, 0.1867], ["C", 0.5, 0.8333, 0.1867], ["C", 0.5, 0.3333, 0.1867], ["C", 0.6667, 0.6667, 0.1867], ["C", 0.8333, 0.0, 0.1867], ["C", 0.6667, 0.1667, 0.1867], ["C", 0.8333, 0.5, 0.1867], ["C", 0.0, 0.8333, 0.1867], ["C", 0.0, 0.3333, 0.1867], ["H", 0.1667, 0.6667, 0.2053], ["H", 0.3333, 0.0, 0.2053], ["H", 0.1667, 0.1667, 0.2053], ["H", 0.3333, 0.5, 0.2053], ["H", 0.5, 0.8333, 0.2053], ["H", 0.5, 0.3333, 0.2053], ["H", 0.6667, 0.6667, 0.2053], ["H", 0.8333, 0.0, 0.2053], ["H", 0.6667, 0.1667, 0.2053], ["H", 0.8333, 0.5, 0.2053], ["H", 0.0, 0.8333, 0.2053], ["H", 0.0, 0.3333, 0.2053], ["O", 0.6574, 0.8245, 0.5071], ["Ca", 0.6279, 0.5747, 0.7235], ["Mg", 0.2881, 0.4393, 0.5736], ["O", 0.1843, 0.3415, 0.5071], ["O", 0.9811, 0.6763, 0.9208], ["O", 0.5765, 0.443, 0.6511], ["Ca", 0.6822, 0.2042, 0.53], ["Ca", 0.7069, 0.1833, 0.9478], ["O", 0.8215, 0.1615, 0.557], ["Ca", 0.0376, 0.2762, 0.536], ["O", 0.0343, 0.6016, 0.6039], ["O", 0.8256, 0.6647, 0.9714], ["Ca", 0.3169, 0.5957, 0.9001], ["O", 0.0443, 0.9483, 0.6009], ["O", 0.9819, 0.4855, 0.9708], ["O", 0.5534, 0.6519, 0.6939], ["O", 0.5137, 0.6491, 0.9228], ["Ca", 0.5195, 0.8254, 0.9461], ["O", 0.8699, 0.0152, 0.6575], ["Ca", 0.5084, 0.5182, 0.6174], ["Ca", 0.821, 0.4998, 0.6272], ["Mg", 0.1792, 0.8381, 0.905], ["Ca", 0.6729, 0.4871, 0.949], ["Ca", 0.8995, 0.6104, 0.886], ["O", 0.2374, 0.3475, 0.916], ["Ca", 0.1768, 0.1868, 0.6135], ["Ca", 0.1396, 0.646, 0.9486], ["O", 0.9244, 0.7167, 0.6469], ["Ca", 0.4926, 0.8322, 0.6215], ["O", 0.3259, 0.9933, 0.8807], ["O", 0.7169, 0.6428, 0.5983], ["Ca", 0.929, 0.0602, 0.5796], ["O", 0.1728, 0.2212, 0.5625], ["O", 0.1658, 0.3407, 0.9715], ["O", 0.4887, 0.1507, 0.5566], ["Mg", 0.8005, 0.9775, 0.5256], ["O", 0.5249, 0.0119, 0.5069], ["O", 0.8255, 0.4977, 0.557], ["O", 0.3019, 0.664, 0.507], ["O", 0.1263, 0.6719, 0.8785], ["Ca", 0.6408, 0.8914, 0.6707], ["Ca", 0.5983, 0.0443, 0.5798], ["Ca", 0.9311, 0.571, 0.7354], ["O", 0.6621, 0.3227, 0.9715], ["Ca", 0.3097, 0.816, 0.8596], ["O", 0.1553, 0.8236, 0.5555], ["Ca", 0.5922, 0.6586, 0.8472], ["O", 0.515, 0.9999, 0.97], ["Ca", 0.1184, 0.4736, 0.6259], ["O", 0.3271, 0.5598, 0.604], ["O", 0.5249, 0.5136, 0.9722], ["O", 0.7521, 0.6888, 0.8721], ["O", 0.9231, 0.3979, 0.6498], ["O", 0.7042, 0.2784, 0.6049], ["Ca", 0.9339, 0.7131, 0.5794], ["Ca", 0.6885, 0.5367, 0.53], ["O", 0.7444, 0.5816, 0.7608], ["O", 0.3269, 0.1443, 0.5071], ["Ca", 0.8242, 0.8437, 0.6261], ["Ca", 0.5081, 0.4972, 0.7749], ["O", 0.7112, 0.9336, 0.6016], ["Ca", 0.596, 0.3712, 0.5782], ["O", 0.1583, 0.8237, 0.5061], ["Ca", 0.4768, 0.1781, 0.6333], ["O", 0.3301, 0.8074, 0.922], ["O", 0.9909, 0.9937, 0.9717], ["O", 0.6812, 0.9911, 0.9197], ["O", 0.5707, 0.0129, 0.6477], ["Ca", 0.3198, 0.1879, 0.9039], ["Mg", 0.4531, 0.5232, 0.6664], ["Ca", 0.0748, 0.1696, 0.9461], ["O", 0.8169, 0.5666, 0.7044], ["Ca", 0.1011, 0.625, 0.5294], ["O", 0.6776, 0.3592, 0.5065], ["O", 0.354, 0.9271, 0.6044], ["O", 0.5236, 0.2021, 0.9226], ["Ca", 0.7452, 0.6393, 0.6714], ["O", 0.337, 0.6609, 0.9699], ["O", 0.824, 0.8578, 0.5532], ["Ca", 0.2896, 0.5142, 0.7115], ["O", 0.858, 0.6756, 0.5065], ["O", 0.3222, 0.1874, 0.971], ["Mg", 0.6494, 0.764, 0.5761], ["O", 0.2275, 0.0908, 0.6448], ["O", 0.8462, 0.1521, 0.971], ["Ca", 0.1402, 0.8632, 0.6284], ["O", 0.1493, 0.4962, 0.5566], ["Ca", 0.3442, 0.3122, 0.5304], ["Ca", 0.8192, 0.6804, 0.7941], ["Ca", 0.9871, 0.8313, 0.9481], ["O", 0.4851, 0.5043, 0.5574], ["O", 0.4045, 0.278, 0.6031], ["Ca", 0.9675, 0.5082, 0.683], ["O", 0.419, 0.4917, 0.7418], ["Ca", 0.8034, 0.1661, 0.6324], ["O", 0.6169, 0.6149, 0.8084], ["O", 0.0877, 0.5365, 0.7164], ["Ca", 0.3529, 0.4729, 0.9489], ["O", 0.5698, 0.7065, 0.6453], ["O", 0.164, 0.0006, 0.924], ["Ca", 0.0047, 0.8627, 0.5291], ["O", 0.4731, 0.7412, 0.8697], ["O", 0.499, 0.5042, 0.5071], ["O", 0.983, 0.014, 0.5075], ["O", 0.2495, 0.4018, 0.6752], ["O", 0.8418, 0.1704, 0.5078], ["O", 0.4944, 0.8088, 0.5641], ["Ca", 0.9191, 0.3823, 0.5799], ["Ca", 0.3476, 0.0359, 0.9502], ["Ca", 0.2607, 0.7144, 0.5804], ["O", 0.0105, 0.2584, 0.6084], ["Ca", 0.3472, 0.9751, 0.5284], ["O", 0.1668, 0.8336, 0.9703], ["Ca", 0.2783, 0.0506, 0.5789], ["Ca", 0.6703, 0.8027, 0.8982], ["Ca", 0.5129, 0.0206, 0.9022], ["Ca", 0.4696, 0.6752, 0.5307], ["Ca", 0.1061, 0.1557, 0.6678]]}, "definitions": "The barrier for holes is the channel's valence edge less the insulator's, and that for electrons is the insulator's conduction edge less the channel's. By our own rule, the glass's valence edge passes over one filled level for every 20 anions, which in oxides usually puts it 0.2 to 0.7 eV under the highest, and with nitrogen can put it further. Its conduction edge passes over up to as many empty levels that are spread over fewer than ten atoms.", "notes_on_the_results": {"why_null": "Most of this design's stacks have no gap, so charge can cross their interfaces and pin the line-up. The mean barriers are left null, as are those of each stack with no gap."}, "run_times": ["r²SCAN and HSE06 on the channel's crystal (8 atoms): 8 s on 16 vCPUs (Intel Xeon).", "melt, quench and vibrations of the glass with PET-MAD, 6 runs (114 atoms): 2,491 to 3,576 s each on 4 vCPUs (AMD EPYC).", "r²SCAN relaxation of the glass in the DFT code, 6 runs (114 atoms): 143 to 1,750 s each on 16 vCPUs (AMD EPYC, Intel Xeon).", "levels of the glass in the DFT code, once with HSE06 and twice with dielectric-dependent PBE0, 6 runs (114 atoms): 460 to 734 s each on 16 vCPUs (AMD EPYC, Intel Xeon).", "melt and quench of the insulator on the channel with PET-MAD, 10 runs (286 atoms): 1,322 to 2,205 s each on 16 vCPUs (AMD EPYC).", "r²SCAN relaxation of the stack in the DFT code, 10 runs (382 atoms): 250 to 1,157 s each on 16 vCPUs (AMD EPYC, Intel Xeon)."]}